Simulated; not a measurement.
{"formula": "TaSe2", "space_group": "P-6m2", "property": "electric field gradients and quadrupole couplings", "method": {"name": "r²SCAN+rVV10", "program": "dft", "known_error": "In our tests on 74 crystals, none a known magnet or with a U, 83 quadrupole couplings lay typically 10% from the measured ones, but small ones can be far off, and in four salts with nearly degenerate d orbitals Fe's Mössbauer splittings were mostly 1.6 to 3 times too large."}, "notes": ["The gradients are for atoms at rest. Vzz is the tensor's principal value of largest size. A coupling is the size of eQVzz/h, for the isotope's tabulated quadrupole moment Q (Stone, IAEA, INDC(NDS)-0833, 2021). A site's number counts its element's sites in the structure's order.", "Spin–orbit coupling is left out, which can move the gradients at and beside Ta. In our tests it moved some heavy elements' by next to nothing, and Bi's in Bi₂Se₃ by over half.", "The gradients are those of the magnetic state, whose order, uneven filling of the orbitals or slight distortion can give a site a gradient or an asymmetry that the structure's symmetry forbids. Where it makes a site's atoms differ, the largest is given. An NQR line leaves out the hyperfine field of that order, which would split it.", "The remaining notes are on the crystal's structure and ground state.", "The magnetic orders were compared without spin–orbit coupling, which is strong on Ta, and can change which is lowest."], "caution": "Some of these results are doubtful; see the notes after them.", "structure": {"cell": {"a": 3.455, "c": 25.871}, "sites": [["Ta", "1a", 0, 0, 0], ["Ta", "1d", "1/3", "2/3", 0.5], ["Ta", "2g", 0, 0, 0.2492], ["Se", "2g", 0, 0, 0.4356], ["Se", "2h", "1/3", "2/3", 0.0643], ["Se", "2i", "2/3", "1/3", 0.185], ["Se", "2i", "2/3", "1/3", 0.3137]], "relaxed_in": "r²SCAN+rVV10", "starting_structure": "a calculated one from the Materials Project"}, "values": {"sites": {"Ta1": {"Vzz_1e21_V_per_m2": -17.7, "asymmetry": 0.0, "Vzz_axis": "along c", "isotope": "181Ta", "quadrupole_coupling_size_MHz": 1357, "highest_NQR_line_MHz": 291}, "Ta2": {"Vzz_1e21_V_per_m2": -17.8, "asymmetry": 0.0, "Vzz_axis": "along c", "isotope": "181Ta", "quadrupole_coupling_size_MHz": 1364, "highest_NQR_line_MHz": 292}, "Ta3": {"Vzz_1e21_V_per_m2": -17.5, "asymmetry": 0.0, "Vzz_axis": "along c", "isotope": "181Ta", "quadrupole_coupling_size_MHz": 1343, "highest_NQR_line_MHz": 288}, "Se1": {"Vzz_1e21_V_per_m2": -6.17, "asymmetry": 0.0}, "Se2": {"Vzz_1e21_V_per_m2": -5.67, "asymmetry": 0.0}, "Se3": {"Vzz_1e21_V_per_m2": -5.45, "asymmetry": 0.0}, "Se4": {"Vzz_1e21_V_per_m2": -5.76, "asymmetry": 0.0}}}, "ground_state": {"method": "r²SCAN+rVV10", "program": "dft", "energy_above_hull_meV_per_atom": 0, "magnetic_order": "ferromagnetic", "kind_of_order_is_decided_in_this_method": false}, "notes_on_the_results": {"notes": ["By Löwdin's projections, Ta1's d orbitals hold 3.87 electrons, and dxy + dx²−y² − (dxz + dyz)/2 − dz² is −0.01, with z along the axis of Vzz; Ta2's d orbitals hold 3.86 electrons, and dxy + dx²−y² − (dxz + dyz)/2 − dz² is −0.01, with z along the axis of Vzz; Ta3's d orbitals hold 3.87 electrons, and dxy + dx²−y² − (dxz + dyz)/2 − dz² is −0.02, with z along the axis of Vzz. These counts move charge from anions to cations, so they compare only between sites with like neighbours, and to about 0.03 electron. A positive imbalance makes Vzz more positive, but uneven p orbitals, which aren't counted, often outweigh it.", "At Se1, Se2, Se3 and Se4, a coarser mesh of k-points may change the gradient by up to a quarter, or by 0.04 × 10²¹ V/m² where it is small.", "The remaining notes are on the crystal's structure and ground state.", "The magnetic order is undecided, since the lowest states are too close to rank with confidence. DFT often gives a metal weak moments that the real one lacks, so this one's may not be real.", "Spin–orbit coupling takes the ground state's density of states at the Fermi level from 0.45 to 0.61 per eV per atom. So large a change may come from a sharp peak, and is then unreliable.", "Spin–orbit coupling takes the ground state's largest spin moment from 0.41 to 0.27 μB."]}, "run_times": {"this_property": ["r²SCAN+rVV10 single point with electric field gradients, 2 runs (12 atoms, spin-polarised): 53 s (392 k-points) and 63 s (972 k-points) on 16 vCPUs (AMD EPYC).", "r²SCAN+rVV10 single point (12 atoms, 392 k-points, spin-polarised): 61 s on 16 vCPUs (AMD EPYC).", "Together these used 47 vCPU-minutes."]}}